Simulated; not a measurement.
{"formula": "C12H8CuN6O7", "space_group": "C2/c", "property": "electric field gradients and quadrupole couplings", "method": {"name": "r²SCAN+rVV10", "program": "dft", "known_error": "In our tests on 74 crystals, none a known magnet or with a U, 83 quadrupole couplings lay typically 10% from the measured ones, but small ones can be far off, and in four salts with nearly degenerate d orbitals Fe's Mössbauer splittings were mostly 1.6 to 3 times too large."}, "notes": ["The gradients are for atoms at rest. Vzz is the tensor's principal value of largest size. A coupling is the size of eQVzz/h, for the isotope's tabulated quadrupole moment Q (Stone, IAEA, INDC(NDS)-0833, 2021). A site's number counts its element's sites in the structure's order.", "The gradients are those of the magnetic state, whose order, uneven filling of the orbitals or slight distortion can give a site a gradient or an asymmetry that the structure's symmetry forbids. Where it makes a site's atoms differ, the largest is given. An NQR line leaves out the hyperfine field of that order, which would split it.", "Our tests had no ²H, and no ¹⁴N in a molecule. Where water or a CH₃, NH₃ or NH₄ group turns, a measured coupling is an average, and can be far smaller.", "The remaining notes are on the crystal's structure and ground state.", "Without a U, the gap in r²SCAN+rVV10 of a compound with moments on an open d shell can be several times too narrow.", "r²SCAN+rVV10 can choose the wrong magnetic order, or give one to a crystal that really has none."], "caution": "Some of these results are doubtful; see the notes after them.", "structure": {"cell": {"a": 13.742, "b": 9.064, "c": 12.082, "beta": 112.01}, "sites": [["Cu", "4a", 0, 0, 0], ["C", "8f", 0.0273, 0.2372, 0.1795], ["C", "8f", 0.067, 0.2927, 0.0922], ["C", "8f", 0.1008, 0.2369, 0.9234], ["C", "8f", 0.1125, 0.4313, 0.1016], ["C", "8f", 0.1489, 0.3725, 0.928], ["C", "8f", 0.1552, 0.4709, 0.0185], ["O", "4e", 0, 0.3304, 0.25], ["O", "8f", 0.1427, 0.2177, 0.6881], ["O", "8f", 0.1456, 0.074, 0.5434], ["O", "8f", 0.2203, 0.2912, 0.3601], ["N", "8f", 0.0174, 0.0995, 0.2034], ["N", "8f", 0.0614, 0.1977, 0.0046], ["N", "8f", 0.19, 0.1699, 0.6268], ["H", "8f", 0.0939, 0.157, 0.8541], ["H", "8f", 0.1155, 0.5049, 0.1733], ["H", "8f", 0.1827, 0.3981, 0.8626], ["H", "8f", 0.1945, 0.4243, 0.524]], "relaxed_in": "r²SCAN+rVV10", "starting_structure": "a measured one from the Crystallography Open Database"}, "values": {"sites": {"Cu": {"Vzz_1e21_V_per_m2": -10.6, "asymmetry": 0.33, "Vzz_axis": "at 87° to its shortest bond (to N)", "isotope": "63Cu", "quadrupole_coupling_size_MHz": 56.1, "highest_NQR_line_MHz": 28.6}, "C1": {"Vzz_1e21_V_per_m2": -3.09, "asymmetry": 0.6}, "C2": {"Vzz_1e21_V_per_m2": -1.9, "asymmetry": 0.72}, "C3": {"Vzz_1e21_V_per_m2": 3.21, "asymmetry": 0.94}, "C4": {"Vzz_1e21_V_per_m2": 3.06, "asymmetry": 0.26}, "C5": {"Vzz_1e21_V_per_m2": 3.37, "asymmetry": 0.09}, "C6": {"Vzz_1e21_V_per_m2": 4.28, "asymmetry": 0.13}, "O1": {"Vzz_1e21_V_per_m2": 13.2, "asymmetry": 0.13, "isotope": "17O", "quadrupole_coupling_size_MHz": 8.19, "highest_NQR_line_MHz": 2.45}, "O2": {"Vzz_1e21_V_per_m2": -20.9, "asymmetry": 0.99, "isotope": "17O", "quadrupole_coupling_size_MHz": 12.9, "highest_NQR_line_MHz": 3.42}, "O3": {"Vzz_1e21_V_per_m2": 21.9, "asymmetry": 0.3, "isotope": "17O", "quadrupole_coupling_size_MHz": 13.6, "highest_NQR_line_MHz": 4.01}, "O4": {"Vzz_1e21_V_per_m2": 20.9, "asymmetry": 0.97, "isotope": "17O", "quadrupole_coupling_size_MHz": 12.9, "highest_NQR_line_MHz": 3.44}, "N1": {"Vzz_1e21_V_per_m2": -8.83, "asymmetry": 0.53, "isotope": "14N", "quadrupole_coupling_size_MHz": 4.36, "highest_NQR_line_MHz": 3.85}, "N2": {"Vzz_1e21_V_per_m2": -5.67, "asymmetry": 0.04, "isotope": "14N", "quadrupole_coupling_size_MHz": 2.8, "highest_NQR_line_MHz": 2.13}, "N3": {"Vzz_1e21_V_per_m2": 0.97, "asymmetry": 0.1, "isotope": "14N", "quadrupole_coupling_size_MHz": 0.479, "highest_NQR_line_MHz": 0.371}, "H1": {"Vzz_1e21_V_per_m2": 2.75, "asymmetry": 0.07, "isotope": "2H", "quadrupole_coupling_size_MHz": 0.19, "highest_NQR_line_MHz": 0.146}, "H2": {"Vzz_1e21_V_per_m2": 2.86, "asymmetry": 0.05, "isotope": "2H", "quadrupole_coupling_size_MHz": 0.198, "highest_NQR_line_MHz": 0.151}, "H3": {"Vzz_1e21_V_per_m2": 2.89, "asymmetry": 0.03, "isotope": "2H", "quadrupole_coupling_size_MHz": 0.2, "highest_NQR_line_MHz": 0.151}, "H4": {"Vzz_1e21_V_per_m2": 2.77, "asymmetry": 0.03, "isotope": "2H", "quadrupole_coupling_size_MHz": 0.191, "highest_NQR_line_MHz": 0.145}}}, "ground_state": {"method": "r²SCAN+rVV10", "program": "dft", "energy_above_hull_meV_per_atom": 479, "magnetic_order": "ferromagnetic", "kind_of_order_is_decided_in_this_method": false}, "notes_on_the_results": {"notes": ["By Löwdin's projections, Cu's d orbitals hold 9.31 electrons, and dxy + dx²−y² − (dxz + dyz)/2 − dz² is −0.58, with z along the axis of Vzz. These counts move charge from anions to cations, so they compare only between sites with like neighbours, and to about 0.03 electron. A positive imbalance makes Vzz more positive, but uneven p orbitals, which aren't counted, often outweigh it.", "Where the asymmetry is near 1, Vzz's sign and axis say little.", "The remaining notes are on the crystal's structure and ground state.", "The magnetic order is undecided, since the lowest states are too close to rank with confidence."]}, "run_times": {"this_property": ["r²SCAN+rVV10 single point with electric field gradients (68 atoms, 63 k-points, spin-polarised): 66 s on 16 vCPUs (AMD EPYC).", "r²SCAN+rVV10 single point (68 atoms, 63 k-points, spin-polarised): 1.7 min on 16 vCPUs (AMD EPYC).", "Together these used 45 vCPU-minutes."]}}